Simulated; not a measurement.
{"formula": "Li2CeSmSe4", "space_group": "P2/m", "property": "band gap", "method": {"name": "HSE06, without phonons or spin–orbit coupling", "program": "our DFT code", "known_error": "We have no test on such magnets, and in our tests on 44 magnetic insulators of 3d metals HSE06 missed the measured gap by 0.7 eV on average."}, "notes": ["Whether the gap is direct is judged in the zone of the magnetic cell, which is twice as large as the crystal's primitive cell and folds its bands.", "Real 4f levels can lie within the gap, and absorb light below it.", "The remaining notes are on the crystal's structure and ground state.", "Sm is calculated as trivalent, with its 4f electrons held in the core, so their moment and levels are left out. Its PAW file is pslibrary's, regenerated with an added f projector that was set by agreement with VASP.", "r²SCAN leaves the 4f electron of trivalent Ce at the Fermi level, which can make an insulator a metal. A partly filled 4f shell has several states in r²SCAN, and a calculation can end in one that is up to 0.1 eV per atom above the lowest. Sm's empty 4f level may really lie below the conduction band, and narrow the gap.", "r²SCAN can choose the wrong magnetic order, or give one to a crystal that really has none."], "caution": "The crystal's structure or ground state is in some doubt; see the notes after the results.", "structure": {"cell": {"a": 6.95, "b": 4.195, "c": 7.272, "beta": 110.4}, "sites": [["Li", "1a", 0, 0, 0], ["Li", "1f", 0, 0.5, 0.5], ["Ce", "1e", 0.5, 0.5, 0], ["Sm", "1g", 0.5, 0, 0.5], ["Se", "2m", 0.2425, 0, 0.7428], ["Se", "2n", 0.2442, 0.5, 0.2523]], "relaxed_in": "r²SCAN", "starting_structure": "a calculated one from the Alexandria database"}, "values": {"band_gap_eV": 2.33, "gap_type": "indirect, but nearly direct", "least_direct_gap_eV": 2.35}, "ground_state": {"method": "r²SCAN", "program": "our DFT code", "energy_above_hull_meV_per_atom": 0, "band_gap_eV": 0.72, "magnetic_order_without_the_4f_moments_of_Sm": "antiferromagnetic", "kind_of_order_is_decided_in_this_method": false}, "notes_on_the_results": {"notes": ["The remaining notes are on the crystal's structure and ground state.", "The magnetic order is undecided, since the lowest states are too close to rank with confidence.", "The gap depends on the order: in r²SCAN and on the same k-points, another state, with a net moment of 1.0 μB per formula unit, has a gap that is 0.08 eV narrower."]}, "run_times": {"this_property": ["Our DFT code, HSE06 single point with band energies (16 atoms, 20 k-points, bands at 6 k-points, spin-polarised): 9.2 min on 16 vCPUs (AMD EPYC)."]}}